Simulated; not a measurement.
{"formula": "LaRuF6", "space_group": "Fm-3m", "property": "refractive index and optical absorption", "method": {"name": "r²SCAN by independent particles, moved to HSE06's gap, without excitons, local fields, phonons or spin–orbit coupling", "program": "dft", "known_error": "We have no test on magnets, and in our tests on 54 other crystals with direct gaps over 1.2 eV, it missed the refractive index measured below the gap by 3% on average."}, "notes": ["The onsets share the error of HSE06's gap. In our one test on a magnet of a 4d or 5d metal HSE06's gap was about 2 eV wider than the measured one, and in 44 magnetic insulators of 3d metals it missed by 0.7 eV on average.", "The remaining notes are on the crystal's structure and ground state.", "r²SCAN can choose the wrong magnetic order, or give one to a crystal that really has none."], "caution": "Some of these results are doubtful; see the notes after them.", "structure": {"cell": {"a": 8.636}, "sites": [["La", "4a", 0, 0, 0], ["Ru", "4b", 0.5, 0.5, 0.5], ["F", "24e", 0.2693, 0, 0]], "relaxed_in": "r²SCAN", "starting_structure": "a calculated one from the Alexandria database"}, "values": {"refractive_index_at_long_wavelengths": 1.48, "electronic_permittivity": 2.2, "refractive_index_at_589_nm": 1.5, "abbe_number": null, "onset_of_direct_absorption_at_1_per_μm_eV": 4.16, "onset_above_band_gap_eV": 1.48, "onset_of_direct_absorption_at_10_per_μm_eV": 5.4, "direct_absorption_at_589_nm_per_μm": 0, "efficiency_of_an_ideal_solar_cell_0.5_μm_thick_by_direct_absorption_percent": 0.0}, "ground_state": {"method": "r²SCAN", "program": "dft", "energy_above_hull_meV_per_atom": 116, "magnetic_order": "antiferromagnetic"}, "notes_on_the_results": {"notes": ["Every transition is moved up by 1.86 eV, which makes the least direct gap 2.68 eV, as in HSE06. That is also its band gap.", "The transition across r²SCAN's least direct gap is forbidden or nearly so: its Kane energy 2|p|²/m is under 0.01 eV. No transition at that point up to 3.0 eV higher has a mean Kane energy of 1 eV.", "Direct absorption that is under 1 per μm, but can still matter in a thick piece, begins at the least direct gap of 2.68 eV.", "Some polarisation reaches 1 per μm at 4.15 eV, but from 4.26 to 5.28 eV none does, and only at 5.31 eV do they all. In between, the strongest absorption falls back to 0.00 per μm, at 5.10 eV.", "Up to 10 eV, the mean ε₂, smoothed by 0.1 eV, has peaks of 0.15 at 4.2 eV, 0.32 at 5.8 eV and 1.7 at 7.7 eV.", "The index rises by 0.0102 from 656 to 486 nm, for an Abbe number of 48.9, which doesn't count, since the crystal absorbs at or near those wavelengths.", "Sunlight (AM1.5G) offers 4.2 mA/cm² above the band gap of 2.68 eV, of which a film 500 nm thick on a mirror, with no reflection at its front, absorbs 0.0. With only the radiative loss of a perfect absorber with that gap, a film's efficiency would be 0.0%. That is as uncertain as the absorption near the edge.", "The shift exceeds the gap that it corrects, so the strength of the absorption near the edge is uncertain. Where that absorption is strong, the index is uncertain too, even at long wavelengths. In a magnet one shift for all transitions is crude, and those within an ion's own shell, which colour many such crystals, are missing. r²SCAN misplaces the f levels of La, so the transitions from or to them are unreliable.", "The order of its spins splits polarisations that the given structure makes alike, so the spread of the onsets is unsure, and the birefringence may owe something to that order.", "A weaker band lies below the main absorption, and the onset at 1 per μm may be either's.", "The remaining notes are on the crystal's structure and ground state.", "A distortion to a lower symmetry shifts atoms by up to 0.03 Å, which is averaged out in the structure that is given.", "Without a U, the gap in r²SCAN of a compound with moments on an open d shell can be several times too narrow.", "The ground state leaves out spin–orbit coupling, which is strong on Ru, and can change or remove the moments, and with them the order and any gap."]}, "run_times": {"this_property": ["HSE06 single point with band energies (16 atoms, 32 k-points, bands at 5 k-points, spin-polarised): 34 s on 16 vCPUs (AMD EPYC).", "r²SCAN single point with independent-particle optics (16 atoms, 108 k-points, 165 bands, k·p interpolation between the k-points, spin-polarised): 91 s on 16 vCPUs (AMD EPYC).", "r²SCAN single point with independent-particle optics (16 atoms, 108 k-points, 1 k-point for the optics, 57 empty bands, spin-polarised): 21 s on 16 vCPUs (AMD EPYC).", "Together these used 39 vCPU-minutes."]}}